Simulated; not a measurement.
{"material": "amorphous Si₉₄Y₆ oxynitride with 78% N", "family": "silicate glasses and oxynitrides", "design": {"base": "Si", "second": "Y", "second_percent": 6, "third": null, "third_percent": 0, "fourth": null, "fourth_percent": 0, "nitrogen": 78}, "nominal_atomic_percent": {"N": 45.73, "O": 12.9, "Si": 38.89, "Y": 2.48}, "method": "One cell of this glass, which learned potentials quenched from the melt and DFT then relaxed. One cell's values scatter about the glass's. Springs kept the hot anions from pairing. So fast a quench leaves more disorder than a real glass has, and the composition may really crystallise or unmix. VASP then calculated the cells in r²SCAN+rVV10 at one k-point, without spin. A cell counts as relaxed if no force is over 0.15 eV/Å. A learned potential proposes how the ions follow a strain or a field, and directions in which it slides are pinned. That can leave one cell's modulus a fifth too high. The moduli are Voigt's averages, an upper bound. Neighbours are counted within 1.32 times the cation's usual distance to its three nearest anions, and their means are over the cations. The mean bond length averages each kind of bond's median. The formation energy is from the elements' crystals and molecules, whose runs had their own cutoff and k-meshes, with no correction. The electrons' responses are plain r²SCAN's. The spectrum is of independent electrons on a finer mesh, with the empty bands raised by HSE06's shift. Tauc's line is fitted where α is 30,000 to 200,000 per cm, and no gap is given where it ends well below the cells' lowest transitions. The index is at 633 nm, from ε∞ in a finite field, with that spectrum's dispersion.", "check_against_measurements": {"summary": "Against measurements on dense films and bulk glasses of oxides and oxynitrides, this method's mean error, and its root-mean-square error in a change, were: density 1% low and 5% (45 cases); Young's modulus 18% low and 21% (29 cases); index 1% high and 3% (34 cases); dielectric constant κ 3% low and 37% (76 cases); Tauc gap 13% low and 23% (31 cases, and 1 with no value). Over amorphous materials of all sorts, they were 1% high and 2% for 50 bond lengths, and 1% high and 13% for 53 coordination numbers. No formation energy or thermal conductivity was compared.", "properties": {"density": {"bar": "met", "least_change_taken_as_resolved": "12%"}, "Young's modulus": {"bar": "missed, with an error in a change of 21% (23% among films), against a bar of 11% and 64% for predicting no change", "least_change_taken_as_resolved": "26%"}, "refractive index": {"bar": "missed, with an error in a change of 4.1% among films, against a bar of 3.5% and 19% for predicting no change", "least_change_taken_as_resolved": "7%"}, "dielectric constant κ": {"bar": "missed, with an error in a change of 37% (45% among films), against a bar of 15% and 90% for predicting no change", "least_change_taken_as_resolved": "45%"}, "Tauc gap": {"bar": "missed, with an error in a change of 23%, against a bar of 9% and 39% for predicting no change", "least_change_taken_as_resolved": "26%"}, "mean bond length": {"bar": "missed, with an error in a change of 2.7% among films, against a bar of 2% and 22% for predicting no change", "least_change_taken_as_resolved": "4%"}, "mean coordination number": {"bar": "missed, with an error in a change of 13% (15% among films), against a bar of 10% and 69% for predicting no change", "least_change_taken_as_resolved": "17%"}}}, "atoms_in_the_cell": {"N": 46, "O": 12, "Si": 39, "Y": 2}, "density_g_per_cm3": 3.102, "youngs_modulus_gpa": 226.019, "mean_coordination": 4.122, "mean_bond_length_angstrom": 1.783, "formation_energy_ev_per_atom": -1.468, "bulk_modulus_gpa": 156.864, "shear_modulus_gpa": 89.7, "failures": [], "structure_from_the_learned_potential": {"cubic_cell_side_angstrom": 10.414, "positions_angstrom": {"N": [[4.468, 8.423, 2.993], [4.432, 9.906, 5.663], [2.869, 8.868, 0.723], [6.91, 0.294, 7.142], [6.563, 4.945, 1.409], [0.131, 5.215, 5.124], [6.301, 8.032, 6.15], [3.511, 3.299, 5.184], [7.322, 2.335, 9.284], [2.589, 6.443, 1.894], [8.84, 10.28, 9.125], [7.365, 9.934, 4.58], [3.049, 1.695, 0.124], [7.161, 5.848, 6.632], [6.913, 8.456, 8.968], [2.167, 8.646, 7.294], [8.814, 4.785, 2.98], [4.527, 6.948, 7.992], [2.81, 1.055, 7.45], [4.746, 5.249, 6.004], [5.376, 10.162, 0.9], [10.004, 2.082, 9.266], [0.259, 0.218, 7.073], [10.096, 9.674, 4.746], [0.762, 0.186, 2.193], [8.5, 0.926, 1.115], [1.716, 1.156, 4.732], [4.037, 4.778, 0.363], [6.002, 3.082, 6.973], [8.932, 8.504, 6.972], [2.283, 8.994, 3.894], [8.455, 3.499, 5.477], [2.784, 6.243, 4.467], [0.655, 2.856, 6.671], [8.443, 6.897, 1.046], [5.204, 7.451, 0.264], [8.489, 7.246, 4.545], [3.404, 3.678, 8.221], [9.329, 1.959, 3.569], [4.61, 4.77, 3.063], [4.974, 1.5, 9.101], [2.317, 6.46, 9.429], [0.558, 8.12, 0.697], [2.572, 3.258, 2.527], [8.91, 4.256, 0.137], [1.546, 3.968, 10.327]], "O": [[6.441, 5.096, 9.339], [2.103, 5.896, 6.995], [0.092, 6.827, 2.954], [5.348, 2.465, 1.418], [0.326, 2.501, 1.279], [6.754, 3.114, 3.484], [8.461, 4.141, 7.895], [8.968, 8.92, 2.459], [1.097, 10.369, 9.799], [4.425, 9.449, 8.454], [3.88, 0.909, 3.394], [0.587, 7.552, 5.655]], "Si": [[2.948, 2.185, 3.972], [0.196, 8.952, 6.396], [2.096, 7.316, 0.485], [7.366, 4.174, 6.659], [1.469, 6.237, 5.557], [1.432, 1.418, 6.441], [1.342, 9.655, 0.819], [0.008, 0.497, 8.761], [8.532, 1.376, 9.941], [8.229, 5.298, 1.414], [4.498, 8.773, 1.27], [2.023, 2.686, 1.03], [2.755, 7.13, 7.89], [5.569, 6.563, 6.693], [4.36, 3.731, 6.724], [10.099, 3.828, 5.902], [3.431, 9.816, 7.204], [7.868, 9.419, 8.034], [9.522, 6.01, 3.95], [3.856, 9.765, 4.017], [6.167, 9.689, 5.784], [9.792, 1.299, 2.09], [3.913, 4.918, 4.596], [9.763, 7.61, 1.723], [1.072, 10.179, 3.852], [8.631, 8.927, 4.073], [5.805, 3.73, 2.328], [6.278, 1.714, 8.069], [8.351, 3.31, 3.722], [5.285, 8.15, 9.012], [10.352, 3.401, 10.256], [3.31, 4.858, 1.956], [2.844, 4.772, 9.507], [4.8, 1.273, 0.423], [5.541, 5.674, 0.226], [7.7, 4.018, 9.343], [2.946, 7.491, 3.27], [7.884, 7.329, 6.137], [3.393, 1.99, 8.798]], "Y": [[7.453, 9.142, 0.658], [8.78, 1.001, 5.602]]}}, "structure_relaxed_by_dft": {"cubic_cell_side_angstrom": 10.413, "positions_angstrom": {"N": [[4.472, 8.42, 2.995], [4.433, 9.901, 5.665], [2.873, 8.873, 0.729], [6.914, 0.3, 7.138], [6.563, 4.938, 1.409], [0.138, 5.2, 5.105], [6.308, 8.036, 6.155], [3.52, 3.3, 5.177], [7.323, 2.341, 9.284], [2.592, 6.451, 1.892], [8.834, 10.286, 9.122], [7.369, 9.931, 4.577], [3.048, 1.692, 0.126], [7.153, 5.844, 6.609], [6.903, 8.471, 8.973], [2.165, 8.641, 7.276], [8.814, 4.779, 2.976], [4.52, 6.95, 7.989], [2.818, 1.056, 7.443], [4.738, 5.257, 6.004], [5.379, 10.162, 0.901], [10.012, 2.083, 9.274], [0.26, 0.211, 7.068], [10.098, 9.673, 4.747], [0.769, 0.191, 2.194], [8.499, 0.932, 1.12], [1.721, 1.151, 4.736], [4.04, 4.787, 0.364], [5.992, 3.087, 6.979], [8.937, 8.488, 6.987], [2.286, 8.992, 3.895], [8.448, 3.492, 5.474], [2.774, 6.239, 4.462], [0.628, 2.836, 6.68], [8.432, 6.902, 1.059], [5.209, 7.451, 0.269], [8.494, 7.25, 4.541], [3.399, 3.674, 8.225], [9.346, 1.962, 3.58], [4.608, 4.775, 3.061], [4.975, 1.496, 9.102], [2.314, 6.462, 9.43], [0.554, 8.128, 0.689], [2.575, 3.25, 2.532], [8.91, 4.267, 0.132], [1.549, 3.967, 10.335]], "O": [[6.439, 5.111, 9.337], [2.09, 5.891, 6.997], [0.098, 6.823, 2.94], [5.344, 2.463, 1.413], [0.315, 2.51, 1.289], [6.755, 3.104, 3.476], [8.452, 4.149, 7.894], [8.979, 8.932, 2.454], [1.094, 10.359, 9.789], [4.417, 9.444, 8.458], [3.882, 0.906, 3.397], [0.58, 7.543, 5.651]], "Si": [[2.946, 2.183, 3.972], [0.196, 8.94, 6.403], [2.092, 7.322, 0.486], [7.36, 4.169, 6.653], [1.463, 6.23, 5.553], [1.435, 1.417, 6.44], [1.348, 9.663, 0.819], [0.004, 0.498, 8.755], [8.533, 1.385, 9.946], [8.226, 5.297, 1.414], [4.501, 8.772, 1.275], [2.019, 2.679, 1.04], [2.748, 7.126, 7.887], [5.569, 6.569, 6.691], [4.353, 3.736, 6.721], [10.097, 3.817, 5.887], [3.432, 9.813, 7.2], [7.869, 9.414, 8.032], [9.523, 6.007, 3.941], [3.862, 9.761, 4.015], [6.17, 9.694, 5.783], [9.791, 1.297, 2.098], [3.914, 4.924, 4.593], [9.765, 7.613, 1.718], [1.075, 10.178, 3.857], [8.639, 8.928, 4.069], [5.8, 3.727, 2.326], [6.279, 1.718, 8.069], [8.349, 3.305, 3.719], [5.28, 8.147, 9.015], [10.352, 3.408, 10.258], [3.306, 4.862, 1.954], [2.846, 4.77, 9.509], [4.796, 1.271, 0.422], [5.542, 5.677, 0.233], [7.695, 4.026, 9.344], [2.946, 7.489, 3.273], [7.889, 7.324, 6.133], [3.393, 1.985, 8.798]], "Y": [[7.454, 9.145, 0.669], [8.794, 1.003, 5.616]]}}, "run_times": ["melt and quench on the learned potential PET-MAD-S 1.6 (with VASP's single points, to correct its pressure), 6 runs (97 to 104 atoms): 3,525 to 8,455 s each on 4 vCPUs (AMD EPYC, Intel Xeon).", "r²SCAN+rVV10 relaxation in VASP, 6 runs (97 to 104 atoms): 197 to 677 s each on 16 vCPUs (AMD EPYC, Intel Xeon).", "r²SCAN response to a field in VASP, 4 runs (97 to 104 atoms): 848 to 1,263 s each on 16 vCPUs (AMD EPYC, Intel Xeon).", "r²SCAN+rVV10 force constants in VASP, 4 runs (97 to 104 atoms): 382 to 638 s each on 16 vCPUs (AMD EPYC, Intel Xeon).", "r²SCAN+rVV10 elastic constants in VASP, 6 runs (97 to 104 atoms): 753 to 844 s each on 16 vCPUs (AMD EPYC, Intel Xeon).", "HSE06 levels in VASP, 4 runs (97 to 104 atoms): 125 to 232 s each on 16 vCPUs (AMD EPYC, Intel Xeon).", "r²SCAN optical spectrum in VASP, 4 runs (97 to 104 atoms): 355 to 793 s each on 16 vCPUs (AMD EPYC, Intel Xeon)."]}